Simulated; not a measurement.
{"formula": "Ba2IrIn", "space_group": "Cm", "property": "orbital make-up of the electronic states", "method": {"name": "r²SCAN+rVV10, with Löwdin's projections of the states", "program": "our DFT code", "known_error": "In our tests on 61 crystals, our DFT code and VASP agreed within 0.05 eV on a centre and 1 point on a share nine times in ten, but another choice of orbitals often changes a share by 10 to 60% of itself, and typically moves a centre by 0.1 eV, or by 0.3 for an early metal's d and 0.7 for a metal's p."}, "notes": ["Our DFT code projects the states on free atoms' orbitals, made orthogonal by Löwdin's method, and our own script averages over energy, so counts and shares are approximate.", "The values leave out spin–orbit coupling."], "caution": "Some of these results are doubtful; see the notes after them.", "structure": {"cell": {"a": 8.835, "b": 4.236, "c": 8.8, "beta": 106.6}, "sites": [["Ba", "2a", 0, 0, 0], ["Ba", "2a", 0.1449, 0, 0.5115], ["Ir", "2a", 0.4673, 0, 0.2551], ["In", "2a", 0.7723, 0, 0.2559]], "relaxed_in": "r²SCAN+rVV10", "starting_structure": "a calculated one from the Alexandria database"}, "values": {"filled_shells": null, "shares_at_the_fermi_level_percent": null}, "ground_state": {"method": "r²SCAN+rVV10", "program": "our DFT code", "energy_above_hull_meV_per_atom": 127, "magnetic_order": "ferromagnetic", "kind_of_order_is_decided_in_this_method": false}, "notes_on_the_results": {"notes": ["A run for this analysis departs from the ground state's: a moment differs by 0.33 μB. So one of the two isn't converged, or they are in different states. For that reason its figures, which follow, don't count as the crystal's values. Filled states per atom, of the shells that this analysis covers, with their centre, and in brackets their mean energies around the 10% and the 90% mark: Ba 5p, 6.0 electrons at −14.01 eV (−14.32 to −13.83); Ir 5d, 8.5 electrons at −2.00 eV (−2.90 to −1.21); In 5s, 1.5 electrons at −5.72 eV (−6.87 to −1.99); In 5p, 2.4 electrons at −2.27 eV (−6.53 to −0.30). Energies are from the Fermi level, and states are counted down to −12 eV, or −17 for Ba 5p, In 5s and In 5p. A shell may have gaps between its marks, and a little weight in a distant band can pull either one far out.", "A run for this analysis departs from the ground state's: a moment differs by 0.33 μB. So one of the two isn't converged, or they are in different states. For that reason its figures, which follow, don't count as the crystal's values. States at the Fermi level, per eV and per atom of each element: Ba 5d 0.767, Ir 5d 0.485, In 5s 0.078 and In 5p 0.615. So the states there are 45% Ba 5d, 14% Ir 5d, 2% In 5s, 18% In 5p and 20% in other orbitals. The d shell of Ba is wide enough to take in part of its neighbours' states, so its share can be too high. All the states, of both spins, per eV and atom: 0.851 at the Fermi level. Below it they average 0.845 over 0.3 eV and 0.617 over 1.5 eV, and above it 0.914 and 0.962. Within 1.5 eV of the Fermi level, and averaged over about 0.1 eV, that density is highest (1.54) at +1.45 eV. It is lowest (0.27) at −0.80 eV.", "The remaining notes are on the crystal's structure and ground state.", "The magnetic order is undecided, since no order with opposed spins was tried. DFT often gives a metal weak moments that the real one lacks, so this one's may not be real."]}, "run_times": {"this_property": ["Our DFT code, r²SCAN+rVV10 single point with density of states, 4 runs (4 atoms, 2,312-point k-mesh for the density of states, spin-polarised): from 4.6 min (405 k-points) to 7.3 min (1,372 k-points) on 16 vCPUs (AMD EPYC), summing to 24 min.", "Of these, the runs added for the analysis of the shells (methods run: r²SCAN+rVV10) used 3.2 vCPU-hours.", "Of these, the runs added for the analysis of the Fermi level (methods run: r²SCAN+rVV10) used 3.1 vCPU-hours.", "A calculation may also rest on runs that weren't added for it."]}}